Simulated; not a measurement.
{"formula": "ZrCo6Ge6", "space_group": "Immm", "property": "optical response and colour of a metal", "method": {"name": "r²SCAN", "program": "dft", "known_error": "In our tests on 21 metals, its reflectance near 633 nm missed the measured one by 4 percentage points in the median, but by 19 to 28 in copper, TiN and AuAl₂, and in an earlier test by 38 in VN."}, "notes": ["The spectrum is that of independent particles, without local fields or spin–orbit coupling. The free electrons' damping isn't calculated, but taken as 0.1 eV. The transitions between bands are smeared by 0.1 eV, and their lifetimes, which would smooth peaks and dips, are left out.", "A reflectance is a flat surface's at normal incidence, and the colour is that of its mirror reflection in daylight. They and ε are means over polarisations. The film is free-standing and has that mean ε, and the sunlight is AM1.5G. The sphere is far smaller than the wavelength, and a value for a range is a mean over photon energy. The dip is the lowest clear local minimum from 390 to 750 nm, and its place is only rough.", "The lowest plasmon is taken as the first energy at which ε₁ rises through zero with an ε₂ under 2, or under 5 if that zero is sharp. The strongest peak of energy loss can lie far higher. Over 8 eV ε₁ often grazes zero, so the plasmon can be many eV wide, and another zero could have counted. Its energy hasn't been tested against measurement.", "The remaining notes are on the crystal's structure and ground state.", "r²SCAN puts the magnetic metals Cr, Fe and Co too low in energy beside many of their compounds, so one that has been made can seem unstable, most of all where that element is among its competing phases."], "values": {"unscreened_plasma_energy_of_free_electrons_eV": 3.0, "least_unscreened_plasma_energy_over_polarisations_eV": 1.72, "polarisation_of_plasmon_and_onset": "along b", "lowest_plasmon_eV": 19.66, "interband_onset_eV": null, "reflectance_percent": {"450 nm": 47, "550 nm": 46, "633 nm": 43, "650 nm": 43}, "permittivity_at_633_nm": {"ε1": 6.7, "ε2": 14}, "dip_in_reflectance": {"wavelength_nm": 650, "reflectance_percent": 43}, "interband_ε2": {"0.5 eV": 45, "0.75 eV": 30, "1 eV": 28, "1.25 eV": 29, "1.5 eV": 22, "2 eV": 15, "3 eV": 14, "5 eV": 15}, "colour_CIELAB": {"L*": 73, "a*": 0, "b*": -2, "C*": 2}, "sunlight_absorbed_by_an_opaque_piece_percent": 47, "daylight_through_a_10_nm_film_percent": 28, "width_of_hyperbolic_range_eV": 0.11, "absorption_of_a_small_sphere_in_water_um2_per_um3": {"400 to 700 nm": 12, "700 to 1350 nm": 5.7}, "mean_interband_ε2_from_800_to_2500_nm": 29}, "structure": {"cell": {"a": 5.035, "b": 7.674, "c": 8.684}, "sites": [["Zr", "2a", 0, 0, 0], ["Co", "4h", 0, 0.2461, 0.5], ["Co", "8k", 0.25, 0.25, 0.25], ["Ge", "4g", 0, 0.3411, 0], ["Ge", "4i", 0, 0, 0.3332], ["Ge", "4j", 0.5, 0, 0.1644]], "relaxed_in": "r²SCAN", "starting_structure": "a calculated one from the Alexandria database"}, "ground_state": {"method": "r²SCAN", "program": "dft", "energy_above_hull_meV_per_atom": 63, "magnetic_order": "none"}, "notes_on_the_results": {"notes": ["The free electrons' plasma energy is 3.00 eV (2.0 along a, 4.5 along b and 1.7 along c). The plasmon is given for light polarised along b, where the crystal conducts best. That polarisation's ε₁ first rises through zero at 1.70 eV, but with an ε₂ of 16 that is too damped to count as a plasmon. The lowest zero that is sharp, or has little loss, is the plasmon at 19.66 eV.", "For light polarised along b, the ε₂ of the transitions between bands is already over 1 at 0.3 eV, the lowest energy that is looked at, so no onset is given. A clear window, in which it stays under 1 just above the plasmon, is looked for only where the plasmon lies under 5 eV.", "At 633 nm, depending on the polarisation, it reflects 40% along a, 46% along b and 43% along c, a contrast of 6 points.", "The absorption of a small sphere of it in water has no strong, clear peak between 0.5 and 5 eV, but rises to 32 μm² per μm³ by 5 eV. The sphere's plasmon needs ε₁ near −3.5 and a small ε₂.", "From 0.59 eV to 0.70 eV the crystal is hyperbolic: ε₁ is negative for one polarisation and positive for another, and in both larger in size than ε₂. The loss matters least at 0.64 eV, where ε is 23 + 30i along a, −97 + 56i along b and 26 + 25i along c. Its lower end is set by the positive ε₁, and just beyond it ε is 23 + 23i along c. Its upper end is set by the positive ε₁, and just beyond it ε is 27 + 28i along c."]}, "run_times": {"this_property": ["r²SCAN single point with independent-particle optics (13 atoms, 360 k-points, 189 bands, k·p interpolation between the k-points): 2.9 min on 4 vCPUs (AMD EPYC)."]}}